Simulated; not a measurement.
{"formula": "SrZrF6", "space_group": "Cmme", "property": "point defect", "of": {"defect": "S on F's site", "site": ["F", "8m", 0, 0.0764, 0.1543]}, "method": {"name": "HSE06 supercell at one k-point, with the atoms held where r²SCAN left them after a search in PBEsol, and corrected for its size", "program": "VASP 6.6.1, with our DFT code for the band gap and the permittivities, and pydefect 0.10.1 for the correction"}, "notes": ["The remaining notes are on the crystal's structure and ground state.", "The gap of a halide in r²SCAN is typically 25 to 35% too narrow, by our tests."], "caution": "Some of these results are doubtful; see the notes after them.", "values": {"host_band_gap_eV": 8.72, "stable_charges": [3, 1, 0, -1], "further_charges_may_be_stable": true, "transition_levels": [{"charges": "+3/+1", "above_valence_band_eV": 3.41, "below_conduction_band_eV": 5.31}, {"charges": "+1/0", "above_valence_band_eV": 4.27, "below_conduction_band_eV": 4.45}, {"charges": "0/-1", "above_valence_band_eV": 4.3, "below_conduction_band_eV": 4.42}]}, "structure": {"cell": {"a": 7.55, "b": 10.946, "c": 5.332}, "sites": [["Sr", "4g", 0, 0.25, 0.4531], ["Zr", "4a", 0.25, 0, 0], ["F", "8m", 0, 0.0764, 0.1543], ["F", "16o", 0.1888, 0.1281, 0.7385]], "relaxed_in": "r²SCAN", "starting_structure": "a calculated one from the Materials Project"}, "ground_state": {"method": "r²SCAN", "program": "our DFT code", "energy_above_hull_meV_per_atom": 0, "magnetic_order": "none"}, "notes_on_the_results": {"notes": ["Charges from +3 to −1 were calculated, in a supercell of 96 atoms whose images lie 10.7 Å apart. There, at one mean-value k-point, away from Γ, VASP relaxed 17 defect structures with PBEsol, and then, with r²SCAN, the best at each charge that the defect held. A relaxation stops, often at its first step in the second functional, once it is predicted to gain under 4 meV more in the first or 8 meV in the second, and that gain is counted. One that runs out of steps may have up to 50 meV left. The size correction (after Kumagai and Oba) uses a static permittivity of 8.4 to 14.4 by axis. Of two sites it is on the one that is lowest at a charge of −1, by 0.25 eV in PBEsol. Its other charges were started only there, and on another site its levels may differ.", "VASP then ran HSE06 on five of the defect's structures and on the perfect cell, with the atoms held. Those are the states that were stable in r²SCAN or might become so, and the hybrid hasn't tested any other charge. The valence-band top is the perfect cell's highest level, moved by r²SCAN's step from its k-point to the true top, and the gap of 8.7 eV is HSE06's by our DFT code.", "As the Fermi level rises through the gap, the defect's charge goes from +3 to +1, then 0, then −1. (+3/+1) lies 3.41 eV above the valence-band top and 5.31 eV below the conduction-band bottom. It takes more than one electron at once (negative U), and there the charge +2 lies 0.40 eV higher. (+1/0) lies 4.27 eV above the valence-band top and 4.45 eV below the conduction-band bottom. (0/−1) lies 4.30 eV above the valence-band top and 4.42 eV below the conduction-band bottom.", "Counting from the valence-band top, the study from r²SCAN's energies, in the same gap, has (+3/+1) at 3.37 eV; (+1/0) at 4.09 eV; (0/−1) at 4.30 eV.", "At a charge of −1, it has 2 Zr at 2.52 Å, 5 F at 2.72 to 2.92 Å and 2 Sr at 2.80 to 3.15 Å, where F had 2 Zr at 2.22 Å, 7 F at 2.35 to 2.71 Å and 1 Sr at 2.48 Å (of which 2 F are now 3.41 Å away), and lies 0.9 Å off the site, and 2 F atoms have moved 0.7 Å away from the defect's site. At a charge of 0, with one unpaired electron and 74% of the atoms' spin on one S, it has 7 F at 2.55 to 3.02 Å, 2 Zr at 2.57 to 2.72 Å and 1 Sr at 2.84 Å, where F had 2 Zr at 2.22 Å, 7 F at 2.35 to 2.71 Å and 1 Sr at 2.48 Å (of which 2 F are now 3.40 to 3.50 Å away), and lies 1.0 Å off the site, and one F atom has moved 0.7 Å away from the defect's site. At a charge of +1, it has 2 F at 1.96 Å, where F had 2 Zr at 2.22 Å, 5 F at 2.35 to 2.70 Å and 1 Sr at 2.48 Å (of which 1 Sr is now 2.87 Å away, 2 Zr are now 2.50 to 3.00 Å away and 4 F are now 2.80 to 3.79 Å away), and lies 1.1 Å off the site, and one F atom has moved 0.9 Å away from the defect's site. At a charge of +3, it has 4 F at 1.86 to 1.93 Å, where F had 2 Zr at 2.22 Å, 5 F at 2.35 to 2.70 Å and 1 Sr at 2.48 Å (of which 1 Sr is now 3.11 Å away, 2 Zr are now 3.46 Å away and 5 F are now 2.93 to 4.69 Å away), and lies 2.0 Å off the site, and one F atom has moved 1.0 Å towards the defect's site.", "No charge more positive than +3 was calculated, though it may reach one, so a level may be missing. At a charge of +3 it has moved so far that it is really an interstitial beside a vacancy. Only the nearest neighbours are listed, so longer bonds may be left out.", "The charge 0 is stable by only 0.02 eV, which is within this method's error, so it may not be stable at all. HSE06 often makes so wide a gap too narrow, by a few tenths of an eV or, in the widest, by over 2 eV, so levels may lie further from one edge or both than is given, and one just inside the true gap may be missed."], "on_the_method": {"known_error": "Only two deep acceptors' levels were checked, which were 0.06 and 0.13 eV deeper than measured."}}, "run_times": {"this_property": ["Our DFT code, r²SCAN single point (16 atoms, 54 k-points): 13 s on 4 vCPUs (Intel Xeon).", "Our DFT code, HSE06 single point with band energies (16 atoms, 36 k-points, bands at 1 k-point): 53 s on 16 vCPUs (Intel Xeon).", "Our DFT code, r²SCAN single point with band energies (16 atoms, 90 k-points, bands at 4 k-points): 15 s on 4 vCPUs (Intel Xeon).", "Our DFT code, r²SCAN DFPT Γ-point phonons, permittivity and Born charges with their ground state (16 atoms, 54 k-points, further k-points of its own for the field's response): 24 s on 16 vCPUs (AMD EPYC).", "pydefect, finite-size charge corrections, 22 runs: 2 to 3 s each on 4 vCPUs, summing to 53 s.", "Its runs, timed or not, include those on the perfect crystal, and the semilocal search for the defect's structures."]}}